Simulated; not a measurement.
{"formula": "Zr3Au", "space_group": "Pm-3n", "property": "relaxed structure and ground state", "method": {"name": "BLYP", "program": "dft", "in_general": "The crystal is relaxed with density functional theory in a plane-wave PAW code, using BLYP, a GGA functional, with spin. DFT starts from a learned potential's guess (PET-MAD or PET-OMat) where that lies near the starting structure, and from the starting structure too where the guess goes far. A few collinear magnetic orders are tried wherever a moment survives, and the relaxation keeps the starting symmetry unless such an order lowers it. All this is at 0 K, for perfectly ordered crystals, without zero-point energy, spin–orbit coupling, a Hubbard U or long-range dispersion forces."}, "structure": {"cell": {"a": 5.601}, "sites": [["Zr", "6c", 0.25, 0, 0.5], ["Au", "2a", 0, 0, 0]], "relaxed_in": "BLYP", "starting_structure": "a measured one from the Crystallography Open Database", "before_relaxation": {"space_group": "Pm-3n", "cell": {"a": 5.486}, "sites": [["Zr", "6c", 0.25, 0, 0.5], ["Au", "2a", 0, 0, 0]]}}, "values": {"volume_Å3_per_atom": 21.96, "density_g_per_cm3": 8.9, "formation_energy_eV_per_atom": -0.365, "band_gap_eV": 0.0, "magnetic_order": "none"}, "measured": ["Measured at an unlisted temperature: a = 5.486 Å (Zeitschrift für Metallkunde 53, 433, 1962; COD 1510331). The relaxed volume is 6.4% larger."], "notes_on_the_results": {"notes": ["Relaxed Zr₃Au: space group Pm-3n, 8 atoms in the primitive cell, 21.96 Å³ per atom, 8.90 g/cm³", "Neighbours: Zr has 10 Zr (2 at 2.80 and 8 at 3.43 Å) and 4 Au at 3.13 Å. Au has 12 Zr at 3.13 Å [icosahedron].", "Formation energy: −0.365 eV per atom, from hcp Zr (space group P6_3/mmc) and fcc Au (space group Fm-3m).", "Magnetism: no moments. No lower state came from starting with parallel or opposed spins.", "Band gap (BLYP): none, so it is a metal. The density of states at the Fermi level, averaged over about 0.1 eV, is 1.17 per eV per atom."]}, "run_times": {"this_calculation": ["BLYP single point, 14 runs: from 4 s (8 atoms, 54 k-points, spin-polarised) to 63 s (16 atoms, 128 k-points, spin-polarised, light settings) on 4 vCPUs, summing to 3.9 min.", "BLYP single point, 2 runs (16 atoms, 128 k-points, spin-polarised, light settings): 7 to 15 s each on 16 vCPUs (Intel Xeon).", "BLYP relaxation (8 atoms, 256 k-points, 5 steps): 9 s on 4 vCPUs (Intel Xeon).", "BLYP single point with band energies (8 atoms, 256 k-points, bands at 68 k-points): 16 s on 4 vCPUs (Intel Xeon).", "Together these used 23 vCPU-minutes."]}}